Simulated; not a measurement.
{"formula": "Sr3Pt2Ga3", "space_group": "Cmcm", "property": "plasma frequency and Fermi velocity", "method": {"name": "r²SCAN", "program": "The DFT code and BoltzTraP2 26.3.1", "known_error": "In our tests on 28 metals, its plasma frequencies missed the measured ones by 13% in the median and were mostly too high, most of all in the magnets Fe and FeSn, at 1.7 and 2.6 times the measured."}, "notes": ["BoltzTraP2 interpolated the bands from 652 irreducible k-points. The sums over the Fermi surface are at 300 K, without spin–orbit coupling. The plasma frequency is Drude's, unscreened. All electrons are taken to have one mean free path λ, which isn't calculated. Correlations that make electrons heavier are left out."], "values": {"plasma_frequency_eV": 3.0, "rms_fermi_velocity_1e5_m_per_s": 4.11, "resistivity_times_mean_free_path_1e-16_ohm_m2": 24.2, "lowest_plasma_frequency_eV": 1.73, "highest_plasma_frequency_eV": 4.41, "resistivity_times_mean_free_path_along_best_axis_1e-16_ohm_m2": 11.3, "resistivity_times_mean_free_path_along_worst_axis_1e-16_ohm_m2": 65.3}, "structure": {"cell": {"a": 4.36, "b": 11.452, "c": 15.899}, "sites": [["Sr", "4c", 0, 0.1441, 0.25], ["Sr", "8f", 0, 0.4402, 0.1059], ["Pt", "8f", 0, 0.2725, 0.6088], ["Ga", "4c", 0, 0.844, 0.25], ["Ga", "8f", 0, 0.1676, 0.0381]], "relaxed_in": "r²SCAN", "starting_structure": "a calculated one from the Alexandria database"}, "ground_state": {"method": "r²SCAN", "program": "dft", "energy_above_hull_meV_per_atom": 27, "magnetic_order": "none"}, "notes_on_the_results": {"notes": ["The plasma frequency is 4.41 eV along a, 2.13 along c and 1.73 along b, with a root mean square of 3.00. On their own k-mesh, these sums have 0.50 states per eV and atom at the Fermi level.", "The resistivity times λ is 11.3 × 10⁻¹⁶ Ω m² along a, 48.7 along c and 65.3 along b, with a harmonic mean of 24.2."]}, "run_times": {"this_property": ["r²SCAN single point with band energies, 7 runs (16 atoms, 120 k-points): from 15 s (bands at 50 k-points) to 73 s (bands at 320 k-points) on 16 vCPUs (AMD EPYC), summing to 5.1 min.", "BoltzTraP2, band interpolation and Boltzmann transport, 4 runs (16 atoms, 10 bands): from 2 s (50 irreducible k-points) to 6 s (652 irreducible k-points) on 4 vCPUs (AMD EPYC), summing to 14 s.", "Together these used 83 vCPU-minutes."]}}